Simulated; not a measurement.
{"title": "The residual resistivity of Al3Ni (space group Pnma) with Ni on sites of Al, 6.2 for each 100 of all its sites, which is 8% of its Al sites", "composition, at.%": {"Al": 68.8, "Ni": 31.2}, "the perfect crystal": "Al3Ni (space group Pnma), Pnma (62)", "series": ["The residual resistivity of Al3Ni (space group Pnma) with Ni on sites of Al", "The residual resistivity of Al3Ni (space group Pnma) with defects, about 6 for each 100 of all the crystal's sites", "The residual resistivity of aluminides with the other element on sites of Al, about 6 for each 100 of all the crystal's sites"], "method": "The Kubo–Greenwood formula, summed by our own script on the levels and velocities of plane-wave PAW DFT in VASP 6.6.1, in r²SCAN, PBEsol and LDA, all on structures that PBEsol relaxed at 400 eV on 2×2×2 k-points. Each method has one self-consistent run on each cell, on 8 other inequivalent k-points, at 400 eV, with a Gaussian smearing of 0.1 eV and the PBE PAW datasets Al and Ni. These cells have no spin, since PBEsol, begun with parallel moments, had kept none over 0.15 μB by the end of its relaxation, though its iterations can lose weak ones. A periodic cell conducts perfectly by itself, so each one's conductivity, as a mean over directions, was summed with an added scattering rate η of 0.1 to 0.5 eV (a Lorentzian's half width), and fitted to 1/(ρ + aη) + cη. The result is the cells' mean ρ, and the extrapolation is our own. The atoms are at rest, so it leaves out phonons, as well as grain boundaries, surfaces, spin–orbit coupling and localisation beyond the cell.", "structures found by": "Three supercells of different shapes each had 144 Al and 48 Ni sites. In each, 12 random Al atoms were replaced by Ni. Each cell was shaken and relaxed on the learned potential PET-MAD, and PBEsol then relaxed its atoms and its cell. The disorder is frozen in, and wasn't annealed. We didn't calculate whether the crystal would hold so much, or would hold it in this form, so a real film may instead have other defects, clusters or a second phase.", "our tests": "We compared about 680 of our results with about 3 defects for each 100 sites, in PBEsol, with the dilute limit by another method and program, which they needn't match exactly. In hosts with ample carriers, about 530 defects with no spin gave a median of 0.99 times that limit, with four fifths between 0.78 and 1.22 times, and all between 0.3 and 2.5. Another 70 weak scatterers, whose limit is under 5 µΩ·cm, gave 0.8 to 2.3 times, and 34 that were run with spin 0.2 to 1.9. In semimetals and other hosts with few carriers, 46 gave 0.1 to 3.3 times. That leaves out the cases that we call unresolved and ten whose guests lay in another place, and no larger amount was compared. The functionals share these errors, so their spread is no bound on them.", "lab check": "This method narrowly passed its lab check on crystals. r²SCAN (or PBEsol, for three with moments) was off by a factor of 1.32 on average, where our limit for passing is 1.35, against the measured residual resistivities of 21 crystals with 2 to 26% of vacancies or solutes. It gave 0.6 to 1.3 times the measured value, but 3.5 times for one nitride whose perfect crystal is unstable. It put in the right order all ten pairs that differ only in amount, and whose measured values differ by over 20%. None had interstitials or exchanged atoms, and none was of NiAl, TiN, Ru, Mo, Rh or Ir.", "doubts": ["Some of these results are doubtful; see the notes after them."], "results": {"r²SCAN": {"the residual resistivity, in µΩ·cm": 64.6, "the same from each cell alone, µΩ·cm": [73.8, 65.0, 55.0], "the same from η of 0.2 to 0.6 eV, µΩ·cm": 70.6, "the same for the perfect crystal, which should give zero, µΩ·cm": 3.9, "states at the Fermi level, per eV and atom": 0.32, "the perfect crystal's states there": 0.26}, "PBEsol": {"the residual resistivity, in µΩ·cm": 59.5, "the same from each cell alone, µΩ·cm": [69.1, 60.1, 49.2], "the same from η of 0.2 to 0.6 eV, µΩ·cm": 65.3, "the same for the perfect crystal, which should give zero, µΩ·cm": 4.1, "states at the Fermi level, per eV and atom": 0.35, "the perfect crystal's states there": 0.28}, "LDA": {"the residual resistivity, in µΩ·cm": 58.1, "the same from each cell alone, µΩ·cm": [67.4, 58.8, 48.0], "the same from η of 0.2 to 0.6 eV, µΩ·cm": 63.8, "the same for the perfect crystal, which should give zero, µΩ·cm": 4.0, "states at the Fermi level, per eV and atom": 0.35, "the perfect crystal's states there": 0.28}}, "the methods' range, as % of their mean": 11, "the resistivity over the number of defects for each 100 of all the sites, µΩ·cm": {"r²SCAN": 10, "PBEsol": 9.5, "LDA": 9.3}, "each element's rough share of the states at the Fermi level within the atoms' spheres, in r²SCAN, %": {"Al": 25, "Ni": 75}, "the relaxed cells, in PBEsol": {"density, g/cm³": 4.4, "the perfect crystal's density, g/cm³": 4.03, "swelling over the perfect crystal with as many sites, % by volume (unsure by 0.5 points or more)": -3.3, "the largest principal strain of any cell against the perfect crystal, at equal volumes, % (unsure by up to 2 points)": 12.1, "rms move of the atoms from their sites, Å": 0.31, "shortest and typical distance from an atom of the first element to the nearest of the second, Å": {"Ni–Ni": [2.43, 2.61], "Ni–Al": [2.28, 2.38], "Al–Al": [2.54, 2.68]}}, "the first cell": {"vectors, Å": [[13.292, 0.032, 0.058], [-0.059, -0.034, -13.909], [0.035, 14.54, 0.035]], "atoms, Å": [["Al", 0.06, 1.78, -5.04], ["Al", 1.09, 3.18, -7.44], ["Al", 1.18, 0.33, -7.55], ["Al", 2.16, 4.19, -5.14], ["Al", 5.55, 6.87, -6.38], ["Al", 4.33, 0.44, -8.73], ["Al", 5.34, 4.11, -6.78], ["Al", 3.45, 1.93, -6.61], ["Al", 6.66, 5.46, -8.9], ["Al", 3.1, 5.7, -7.19], ["Al", 0.19, 1.58, -0.37], ["Al", 1.18, 3.15, -2.86], ["Al", 1.16, 0.38, -2.73], ["Al", 2.09, 4.14, -0.46], ["Al", 4.46, 3.19, -4.12], ["Al", 5.5, 6.83, -1.75], ["Al", 4.45, 0.43, -4.09], ["Al", 5.49, 4.04, -1.71], ["Al", 2.12, 6.82, -0.51], ["Al", 3.36, 1.7, -1.8], ["Al", 6.56, 5.42, -4.28], ["Al", 3.27, 5.44, -2.72], ["Al", 0.18, 1.6, -9.72], ["Al", 1.0, 3.25, -12.06], ["Al", 1.24, 0.34, -12.08], ["Al", 2.37, 4.05, -9.69], ["Al", 4.38, 3.24, -13.25], ["Al", 5.49, 6.82, -10.96], ["Al", 4.19, 0.38, -13.29], ["Al", 5.41, 4.03, -10.88], ["Al", 2.17, 6.8, -9.73], ["Al", 3.34, 1.75, -11.02], ["Al", 6.48, 5.41, -13.48], ["Al", 3.2, 5.49, -11.93], ["Al", 0.24, 9.02, -5.02], ["Al", 0.97, 10.47, -7.71], ["Al", 1.05, 7.72, -7.45], ["Al", 2.2, 11.31, -5.19], ["Al", 4.24, 10.49, -8.65], ["Al", 5.54, 14.07, -6.4], ["Al", 4.41, 7.76, -8.67], ["Al", 5.48, 11.37, -6.41], ["Al", 2.16, 14.06, -5.1], ["Al", 3.3, 8.91, -6.44], ["Al", 6.69, 12.86, -8.9], ["Al", 3.09, 12.74, -7.45], ["Al", 0.14, 9.15, -0.37], ["Al", 1.2, 10.47, -2.7], ["Al", 1.29, 7.62, -2.96], ["Al", 2.1, 11.5, -0.16], ["Al", 4.48, 10.52, -4.0], ["Al", 5.5, 14.12, -1.66], ["Al", 4.32, 7.65, -4.05], ["Al", 5.48, 11.35, -1.67], ["Al", 3.42, 9.11, -1.78], ["Al", 6.62, 12.7, -4.23], ["Al", 3.18, 12.8, -2.48], ["Al", 1.25, 10.26, -11.49], ["Al", 1.05, 7.56, -12.12], ["Al", 4.4, 10.45, -13.24], ["Al", 5.5, 14.04, -11.07], ["Al", 4.41, 7.66, -13.31], ["Al", 5.58, 11.27, -10.95], ["Al", 3.52, 8.98, -11.1], ["Al", 6.48, 12.71, -13.45], ["Al", 3.17, 12.68, -11.67], ["Al", 6.75, 1.83, -5.06], ["Al", 7.76, 3.24, -7.53], ["Al", 7.89, 0.39, -7.62], ["Al", 8.85, 4.12, -5.17], ["Al", 11.19, 3.19, -8.83], ["Al", 12.05, 6.82, -6.45], ["Al", 10.92, 0.43, -8.75], ["Al", 12.08, 4.04, -6.36], ["Al", 8.9, 6.93, -5.22], ["Al", 10.03, 1.92, -6.58], ["Al", 13.2, 5.42, -8.83], ["Al", 9.82, 5.41, -7.36], ["Al", 6.65, 1.77, -0.32], ["Al", 7.76, 3.21, -2.85], ["Al", 7.74, 0.42, -2.89], ["Al", 8.82, 4.07, -0.51], ["Al", 11.13, 3.27, -3.96], ["Al", 12.31, 6.83, -1.62], ["Al", 11.08, 0.5, -4.09], ["Al", 12.32, 4.09, -1.58], ["Al", 8.88, 6.76, -0.48], ["Al", 10.02, 1.82, -1.91], ["Al", 13.22, 5.66, -4.24], ["Al", 9.95, 5.52, -2.66], ["Al", 6.71, 1.74, -9.64], ["Al", 7.68, 3.17, -12.12], ["Al", 7.77, 0.38, -11.99], ["Al", 8.99, 4.15, -10.02], ["Al", 10.98, 3.16, -13.33], ["Al", 12.07, 7.02, -10.88], ["Al", 11.03, 0.43, -13.34], ["Al", 11.97, 4.37, -11.29], ["Al", 8.95, 6.88, -9.94], ["Al", 9.98, 1.67, -11.16], ["Al", 6.71, 9.09, -4.96], ["Al", 7.86, 10.42, -7.41], ["Al", 7.88, 7.75, -7.51], ["Al", 9.11, 11.2, -5.22], ["Al", 11.06, 10.45, -8.53], ["Al", 12.16, 14.1, -6.4], ["Al", 11.0, 7.88, -8.62], ["Al", 12.03, 11.21, -6.13], ["Al", 8.83, 14.14, -5.18], ["Al", 0.12, 12.78, -8.95], ["Al", 9.9, 12.8, -7.35], ["Al", 6.74, 9.13, -0.3], ["Al", 7.77, 10.49, -2.81], ["Al", 7.79, 7.7, -2.78], ["Al", 8.78, 11.37, -0.41], ["Al", 12.08, 14.09, -1.77], ["Al", 11.16, 7.94, -4.21], ["Al", 12.1, 11.28, -1.75], ["Al", 8.83, 14.12, -0.52], ["Al", 10.18, 9.15, -1.98], ["Al", 13.12, 12.6, -4.08], ["Al", 9.88, 12.56, -2.72], ["Al", 6.63, 9.09, -9.56], ["Al", 8.03, 10.26, -11.88], ["Al", 7.85, 7.65, -12.14], ["Al", 8.92, 11.5, -9.73], ["Al", 10.94, 10.41, -13.19], ["Al", 12.19, 14.09, -11.01], ["Al", 11.04, 7.61, -13.25], ["Al", 12.12, 11.18, -10.9], ["Al", 13.11, 12.89, -13.46], ["Al", 9.89, 12.85, -11.83], ["Ni", 4.58, 2.99, -8.91], ["Ni", 2.11, 6.93, -5.22], ["Ni", 5.82, 1.73, -7.22], ["Ni", 2.39, 1.85, -8.85], ["Ni", 0.76, 5.41, -6.67], ["Ni", 4.25, 5.41, -4.98], ["Ni", 5.73, 1.82, -2.58], ["Ni", 2.43, 1.81, -4.37], ["Ni", 0.93, 5.42, -2.12], ["Ni", 4.19, 5.47, -0.27], ["Ni", 5.67, 1.77, -11.84], ["Ni", 2.39, 1.93, -13.47], ["Ni", 0.88, 5.42, -11.12], ["Ni", 4.24, 5.49, -9.32], ["Ni", 5.71, 9.13, -7.18], ["Ni", 2.35, 9.05, -9.03], ["Ni", 0.8, 12.65, -6.56], ["Ni", 4.19, 12.73, -4.84], ["Ni", 2.1, 14.2, -0.48], ["Ni", 5.75, 9.09, -2.54], ["Ni", 2.51, 9.2, -4.18], ["Ni", 0.81, 12.66, -1.92], ["Ni", 4.2, 12.71, -0.12], ["Ni", 13.07, 9.13, -9.56], ["Ni", 2.18, 11.52, -9.6], ["Ni", 2.12, 14.12, -9.8], ["Ni", 5.81, 9.05, -11.85], ["Ni", 2.38, 9.08, -13.45], ["Ni", 0.8, 12.62, -11.38], ["Ni", 4.35, 12.74, -9.49], ["Ni", 12.4, 1.79, -7.27], ["Ni", 9.08, 1.97, -9.0], ["Ni", 7.51, 5.48, -6.65], ["Ni", 10.85, 5.5, -4.88], ["Ni", 12.42, 1.84, -2.53], ["Ni", 9.09, 1.86, -4.33], ["Ni", 7.52, 5.45, -2.02], ["Ni", 10.87, 5.42, -0.32], ["Ni", 0.04, 5.5, -13.51], ["Ni", 9.97, 5.78, -11.9], ["Ni", 12.34, 1.85, -11.81], ["Ni", 8.99, 1.77, -13.6], ["Ni", 7.43, 5.44, -11.28], ["Ni", 10.9, 5.51, -9.43], ["Ni", 9.86, 9.05, -6.56], ["Ni", 12.39, 9.09, -7.05], ["Ni", 8.98, 9.17, -9.08], ["Ni", 7.57, 12.67, -6.61], ["Ni", 10.83, 12.85, -4.9], ["Ni", 11.16, 10.56, -3.91], ["Ni", 12.56, 9.02, -2.55], ["Ni", 9.04, 9.06, -4.2], ["Ni", 7.51, 12.72, -1.97], ["Ni", 10.82, 12.72, -0.23], ["Ni", 8.78, 14.14, -9.81], ["Ni", 10.02, 8.76, -11.31], ["Ni", 12.48, 9.09, -11.98], ["Ni", 9.04, 9.04, -13.75], ["Ni", 7.53, 12.6, -11.36], ["Ni", 10.99, 12.7, -9.48]]}, "notes_on_the_results": {"doubts": ["In the relaxation up to 33% of a cell's atoms on sites moved by over 0.6 Å, so the lattice has partly rebuilt itself, and the name says only how it began.", "A cell changed its shape by 12%, which a film's surroundings might not allow."]}, "run_times": ["relaxations with the learned potential PET-MAD, and not DFT, 4 runs (192 atoms): 55 to 1,640 s each on 4 vCPUs (AMD EPYC).", "PBEsol test for moments, in VASP, 4 runs (192 atoms): 874 to 2,114 s each on 32 vCPUs (AMD EPYC, Intel Xeon).", "PBEsol relaxation, in VASP, 7 runs (192 atoms): 768 to 3,889 s each on 32 vCPUs (AMD EPYC, Intel Xeon).", "r²SCAN single point with optical matrix elements, in VASP, 6 runs (192 atoms): 1,377 to 3,461 s each on 32 vCPUs (AMD EPYC, Intel Xeon).", "PBEsol single point with optical matrix elements, in VASP, 6 runs (192 atoms): 749 to 1,477 s each on 32 vCPUs (AMD EPYC).", "LDA single point with optical matrix elements, in VASP, 6 runs (192 atoms): 1,078 to 1,610 s each on 32 vCPUs (AMD EPYC, Intel Xeon)."]}